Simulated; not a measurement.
{"formula": "Li5FeBr8", "space_group": "Cmmm", "property": "band gap", "method": {"name": "HSE06, without phonons or spin–orbit coupling", "program": "dft", "known_error": "In our tests on 44 magnetic insulators of 3d metals, HSE06 missed the measured gap, mostly an edge of absorption, by 0.7 eV on average, and was usually too wide."}, "notes": ["Whether the gap is direct is judged in the zone of the magnetic cell, which is twice as large as the crystal's primitive cell and folds its bands.", "Excitations within a partly filled d shell can absorb light far below this gap.", "The remaining notes are on the crystal's structure and ground state.", "r²SCAN+U can choose the wrong magnetic order, or give one to a crystal that really has none."], "values": {"band_gap_eV": 2.64, "gap_type": "indirect, but nearly direct", "least_direct_gap_eV": 2.65, "sizes_of_the_largest_moments_within_atomic_spheres_μB": {"Fe": 4.08, "Br": 0.1}}, "structure": {"cell": {"a": 7.752, "b": 10.878, "c": 7.729}, "sites": [["Li", "2a", 0, 0, 0], ["Li", "8m", 0.25, 0.25, 0.2333], ["Fe", "2d", 0, 0, 0.5], ["Br", "4i", 0, 0.2505, 0], ["Br", "4j", 0, 0.2368, 0.5], ["Br", "8o", 0.2345, 0, 0.2654]], "relaxed_in": "r²SCAN+U (U = 2.5 eV on Fe)", "starting_structure": "a guess, made by putting other elements into a structure that a learned potential had relaxed, and scaling its cell"}, "ground_state": {"method": "r²SCAN+U", "program": "dft", "energy_above_hull_meV_per_atom": 4, "band_gap_eV": 1.93, "magnetic_order": "antiferromagnetic"}, "run_times": {"this_property": ["HSE06 single point with band energies (28 atoms, 12 k-points, bands at 5 k-points, spin-polarised): 59 s on 32 vCPUs (Intel Xeon)."]}}